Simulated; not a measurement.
{"formula": "Pb3MnCl8", "space_group": "C222", "property": "band gap", "method": {"name": "HSE06, without phonons or spin–orbit coupling, but for the values that name the coupling", "program": "dft", "known_error": "In our tests on 44 magnetic insulators of 3d metals, HSE06 missed the measured gap, mostly an edge of absorption, by 0.7 eV on average, and was usually too wide."}, "notes": ["The least direct gap is taken within one spin.", "Excitations within a partly filled d shell can absorb light far below this gap.", "That is with the moments along c, and is only an estimate, since a magnet's band edges may be other states in the two methods.", "Coordinates of k are in the reciprocal axes of the conventional cell.", "The remaining notes are on the crystal's structure and ground state.", "r²SCAN+U+rVV10 can choose the wrong magnetic order, or give one to a crystal that really has none."], "caution": "The crystal's structure or ground state is in some doubt; see the notes after the results.", "structure": {"cell": {"a": 7.932, "b": 11.784, "c": 8.166}, "sites": [["Pb", "2a", 0, 0, 0], ["Pb", "4k", 0.25, 0.25, 0.7436], ["Mn", "2d", 0, 0, 0.5], ["Cl", "4g", 0, 0.2454, 0], ["Cl", "4h", 0, 0.2156, 0.5], ["Cl", "8l", 0.2295, 0.0048, 0.7227]], "relaxed_in": "r²SCAN+U+rVV10 (U = 1.7 eV on Mn)", "starting_structure": "a calculated one from the Alexandria database"}, "values": {"band_gap_eV": 3.56, "gap_type": "between opposite spins", "valence_top_at": "Γ", "conduction_bottom_at": "zone-boundary point k = (0, 1, 0)", "least_direct_gap_eV": 3.6, "least_direct_gap_at": "zone-boundary point k = (0, 1, 0)", "band_gap_with_spin_orbit_eV": 2.72, "sizes_of_the_largest_moments_within_atomic_spheres_μB": {"Mn": 4.51}}, "ground_state": {"method": "r²SCAN+U+rVV10", "program": "dft", "energy_above_hull_meV_per_atom": 94, "band_gap_eV": 3.12, "band_gap_with_spin_orbit_eV": 2.28, "magnetic_order": "ferromagnetic", "kind_of_order_is_decided_in_this_method": false}, "notes_on_the_results": {"notes": ["The valence top is in the majority spin, and the conduction bottom in the other.", "The gap with spin–orbit coupling is HSE06's, less the 0.84 eV that the coupling takes from the gap in r²SCAN+U+rVV10 on this structure.", "The remaining notes are on the crystal's structure and ground state.", "The magnetic order is undecided, since the lowest states are too close to rank with confidence. The spins lie 7.1 Å or more apart and hardly couple, so they would be paramagnetic at all but the lowest temperatures."]}, "run_times": {"this_property": ["HSE06 single point with band energies (12 atoms, 3×3×3 k-mesh, bands at 4 k-points, spin-polarised): 44 s on 16 vCPUs (Intel Xeon).", "PBEsol+U single point (12 atoms, 8 k-points, spin-polarised): 10 s on 4 vCPUs (Intel Xeon).", "HSE06 single point (12 atoms, 3×3×3 k-mesh, spin-polarised): 25 s on 16 vCPUs (Intel Xeon).", "Together these used 19 vCPU-minutes."]}}